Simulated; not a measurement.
{"step": "C2* → 2 C*", "face": "TaSi₂(10-12)", "about": "Part of a network of reactions for the thermal atomic layer deposition of TaSi2 on itself. The slab was cut from the crystal at rev-vdW-DF2's lattice (a = 4.800, c = 6.586 Å), and is 7.6 Å thick, with its lowest 52% of atoms held and Si outermost. In rev-vdW-DF2 it had the lowest surface energy of 24 endings of 6 low-index faces that aren't polar, each in its smallest cell, at chemical potentials midway between those of the film's equilibria with its two neighbouring solids. In rev-vdW-DF2's tests of this slab with Cl, CO and an adatom, a finer k-mesh than the energies' moved an energy of adsorption by up to 0.009 eV (0.6%), a wider cell (where the site was the same) by 0.01 eV (0.7%), and more held layers by 0.06 eV (3.8%), where the percentages are of those energies' mean size.", "method": "Plane-wave PAW DFT in our DFT code. rev-vdW-DF2 made the structures and vibrations, from starts that learned potentials proposed, and r²SCAN+rVV10, optB88-vdW and RPBE are single points on those structures. optB88-vdW is close kin to rev-vdW-DF2, so their agreement shows little, and RPBE has no dispersion, so it binds large fragments too weakly. A star marks what is adsorbed. Each fragment is alone in its cell on a clean face, where a film that grows is crowded and rough. Energies are electronic, with no zero-point energy unless they say so. The slab is Ta27Si60, with its lowest 45 atoms held, in a cell of 1.53 nm² by 20 Å, with a dipole correction. Its k-mesh is 2×2 shifted for structures and 3×3 shifted for energies, which are extrapolated from a Gaussian smearing of 0.2 eV. Each energy had a search for lower electronic states. rev-vdW-DF2's also tested for a magnet, and the other methods have spin only where it found one. Wavenumbers are with the slab held still, so by the reduced mass the stretch of a bond to one of its atoms is too low, by up to about half where that atom is much the lighter. Reactants and products are each at their lowest found, and apart, from runs that aren't among those timed here. Atoms count as bonded within 1.22 times the sum of their covalent radii plus 0.1 Å, and hollows of different stacking aren't told apart.", "search": "The learned potential PET-MAD began 18 scans and 40 guesses with the bonds half made, and refined the lowest, which it also tried at 24 other places. Another learned potential climbed from 32 copies of the lowest tops. DFT tried 1 of the lowest paths, and a lower one may exist. Moves between sites and conformers are taken to be faster than the step. One calculator jumped between all these structures, which is the likely cause of any warning on its trajectory's energy.", "known_errors": ["Against 15 barriers of small molecules on Ru, Rh, Ir and NiAl, derived from measurements (three are those of functionals that match molecular beams, one of them RPBE), the mean absolute error was 0.41 eV (46% of the mean size) in rev-vdW-DF2, 0.50 (55%) in r²SCAN+rVV10, 0.35 (39%) in optB88-vdW and 0.16 (18%) in RPBE. On average rev-vdW-DF2 put the 7 from the gas 0.56 eV (77%) too low, the 5 splittings on the surface 0.29 eV (31%) too low and the 3 recombinations 0.28 eV (22%) too high. In rev-vdW-DF2, 29 differences between them of over 0.2 eV (0.87 on average) were 58% off, and 86% had the right sign. So rev-vdW-DF2 missed our pass mark (0.2 eV and 25%, with differences under 50% off and 85% right in sign). RPBE met it. Trends between faces are barely tested. No measured case had a halogen, a precursor or a large ligand, or was on Mo or a silicide.", "No measured case had B, Si, P, a bare cluster or a C–C scission, and the error in an energy of formation grows with each atom.", "A random 162 steps were searched again on PET-MAD alone, about three times as hard and from another seed. In rev-vdW-DF2 its top was over 0.1 eV lower (about 14% of a typical barrier) in 24, and that much higher in 11. Only 10 of the lower ones were converged saddles that lead to the products, and those were at most 0.5 eV lower.", "As a test of the program alone, VASP made r²SCAN+rVV10 single points on the same structures for 1099 steps of smaller fragments without spin. Its barriers differed from our DFT code's by a mean 0.004 eV (0.6% of their mean size), and by at most 0.03."], "outcome": "The top is a saddle that was converged on DFT's forces, with a negative curvature along its mode. DFT relaxations from its two sides gave the structures before and after it. Those could stop at 0.05 eV/Å, so either may be a shelf and no true minimum.", "top_above_the_reactants_eV": {"rev-vdW-DF2": 1.26, "r²SCAN+rVV10": 1.25, "optB88-vdW": 1.2, "RPBE": 1.32, "range": "0.12 eV, 10% of their mean size (0.06 eV without RPBE)"}, "reaction_energy_eV": {"rev-vdW-DF2": 0.46, "r²SCAN+rVV10": 0.42, "optB88-vdW": 0.36, "RPBE": 0.61, "range": "0.25 eV, 54% of their mean size (0.10 eV without RPBE)", "signs": "agree"}, "rates": {"about": "By transition-state theory, at kT/h over the highest in free energy of the top and the two sides, with no tunnelling, diffusion or count of equivalent paths. Where two fragments meet, a constant is per site, and is to be multiplied by both coverages. The adsorbate's atoms vibrate harmonically on a rigid slab, with imaginary modes and those under 50 cm⁻¹ raised to that, which understates the entropy of what is loosely bound.", "°C": [200, 300, 400], "forward": {"rev-vdW-DF2_zero_point_change_to_the_top_eV": -0.04, "rev-vdW-DF2_prefactor_over_the_top_at_300_°C_per_s": "8.4e+12", "log10_rate_constant_per_s": {"rev-vdW-DF2": [-0.1, 2.2, 3.9], "r²SCAN+rVV10": [-0.1, 2.2, 3.9], "optB88-vdW": [0.5, 2.7, 4.3], "RPBE": [-0.8, 1.7, 3.4], "range": [1.3, 1.0, 0.9], "range_without_RPBE": [0.6, 0.5, 0.4]}}, "backward": {"rev-vdW-DF2_zero_point_change_to_the_top_eV": -0.03, "rev-vdW-DF2_prefactor_over_the_top_at_300_°C_per_s": "7.3e+12", "log10_rate_constant_per_s": {"rev-vdW-DF2": [4.6, 6.0, 7.1], "r²SCAN+rVV10": [4.2, 5.8, 6.8], "optB88-vdW": [4.1, 5.7, 6.8], "RPBE": [5.5, 6.8, 7.8], "range": [1.4, 1.1, 1.0], "range_without_RPBE": [0.5, 0.3, 0.3]}}}, "in_rev-vdW-DF2": {"apart": {"C2*": "C to 1 Si and 2 Ta; C to 2 Si and 1 Ta", "C*": "C to 1 Si and 2 Ta"}, "along_the_path": {"before": {"eV_against_the_top_on_the_structures_mesh": -1.24, "parting_C1–C2_Å": 1.47, "bonded": "C to 1 Si and 2 Ta; C to 2 Si and 1 Ta"}, "top": {"eV_against_the_top_on_the_structures_mesh": 0.0, "parting_C1–C2_Å": 2.37, "bonded": "C to 1 Si and 2 Ta; C to 2 Si and 1 Ta"}, "after": {"eV_against_the_top_on_the_structures_mesh": -0.31, "parting_C1–C2_Å": 3.14, "bonded": "C to 1 Si and 2 Ta; C to 2 Si and 1 Ta"}}, "at_the_top": {"bonds_to_the_slab_Å": {"C1–Si(s)": [1.81], "C1–Ta(s)": [2.06, 2.18], "C2–Si(s)": [1.81, 1.82], "C2–Ta(s)": [2.23]}, "bader_charge_e": -3.48, "bader_charges_e": {"C1": -1.56, "C2": -1.92}, "work_function_eV": {"clean": 4.94, "with_it": 5.02}, "d_band_centre_of_the_bonded_atoms_when_clean_eV": 0.58, "largest_move_of_a_slab_atom_Å": 0.38, "wavenumbers_cm-1": "249 358 444 524 651 759", "structure_Å": "C1 0.00 0.00 -0.03; C2 -1.12 2.06 0.27; Ta(s) -1.27 0.84 -1.59; Ta(s) 1.71 -0.29 -1.14; Si(s) -0.81 -1.61 -0.20; Si(s) -0.31 3.44 -0.59; Si(s) -2.94 2.16 0.20"}}, "doubts": ["Some of these results are doubtful; see the notes after them."], "notes_on_the_results": {"doubts": ["C* moves an atom of the slab by 0.83 Å, so it doesn't simply lie on the face as that was cut.", "On a rigid slab the saddle has no imaginary mode, so its lowest one is left out of the rates."]}, "run_times": ["a search for a fragment's poses with the learned potential PET-MAD (89 atoms): 175 s on 16 vCPUs (AMD EPYC).", "a search for a step's saddles with the learned potential PET-MAD (89 atoms): 290 s on 16 vCPUs (AMD EPYC).", "rev-vdW-DF2 search for a saddle and its ends in our DFT code, with the learned potential PET-MAD choosing the steps (89 atoms): 572 s on 16 vCPUs (AMD EPYC).", "rev-vdW-DF2 relaxation of a slab in our DFT code (87 atoms): 36 s on 16 vCPUs (AMD EPYC).", "rev-vdW-DF2 single point on a slab in our DFT code, with a search for lower electronic states, 3 runs (87 to 89 atoms): 28 to 739 s each on 16 vCPUs (AMD EPYC, Intel Xeon).", "r²SCAN+rVV10 single point on a slab in our DFT code, with a search for lower electronic states, 2 runs (87 to 89 atoms): 130 to 180 s each on 16 vCPUs (AMD EPYC).", "optB88-vdW single point on a slab in our DFT code, with a search for lower electronic states, 2 runs (87 to 89 atoms): 92 to 196 s each on 16 vCPUs (AMD EPYC, Intel Xeon).", "RPBE single point on a slab in our DFT code, with a search for lower electronic states, 2 runs (87 to 89 atoms): 30 to 83 s each on 16 vCPUs (AMD EPYC, Intel Xeon).", "searches for saddles and their ends with a learned potential, and not DFT (89 atoms): 5 s on one shared H100.", "rev-vdW-DF2 force constants of an adsorbate by finite differences in our DFT code (89 atoms): 630 s on 16 vCPUs (Intel Xeon)."]}